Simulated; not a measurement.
{"formula": "TiPd", "space_group": "P4/mmm", "property": "Bader charges", "method": {"name": "r²SCAN, with Bader's analysis of the density", "program": "our DFT code", "known_error": "In our tests on over 100 crystals, our DFT code's and VASP's mean charges of an element differed by 0.01 e in the median, and by about 0.3 e at most, in perchlorates, where our DFT code's match a calculation with all the electrons."}, "notes": ["A Bader charge is not an oxidation state: in a salt it's usually smaller, and in an alloy it also counts how the atoms share the space.", "Our own script averages the atoms' charges, and gives any maximum of the density on a bond between two like atoms of a non-metal or metalloid to those atoms.", "Electrons between the atoms, as in an electride, count as an atom's unless the density has a maximum there.", "The remaining notes are on the crystal's structure and ground state.", "r²SCAN can give a metal moments that are too large, or that the real one lacks, and can choose the wrong order."], "values": {"mean_charges_e": {"Ti": 1.26, "Pd": -1.26}, "mean_basin_volumes_Å3": {"Ti": 10.8, "Pd": 20.1}}, "structure": {"cell": {"a": 2.832, "c": 3.85}, "sites": [["Ti", "1a", 0, 0, 0], ["Pd", "1d", 0.5, 0.5, 0.5]], "relaxed_in": "r²SCAN", "starting_structure": "a calculated one from the Alexandria database"}, "ground_state": {"method": "r²SCAN", "program": "our DFT code", "energy_above_hull_meV_per_atom": 9, "magnetic_order": "antiferromagnetic"}, "notes_on_the_results": {"notes": ["The remaining notes are on the crystal's structure and ground state.", "Another structure of this formula, one built by analogy in space group P31m, lies 9 meV per atom below the crystal."]}, "run_times": {"this_property": ["Our DFT code, r²SCAN single point with Bader charges (4 atoms, 3,456 k-points, spin-polarised): 44 s on 4 vCPUs (Intel Xeon)."]}}